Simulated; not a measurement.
{"property": "hyperfine couplings of a paramagnetic defect, as ESR and ENDOR would see them", "host": "polar orthorhombic HfO₂", "formula": "HfO2", "defect": "C on a site of O next to Si on a site of Hf", "symbol": "C_O–Si_Hf", "charge": -1, "spin_S": "1/2", "lies_on": "site 2 of O's 2 kinds (4 Hf at a mean 2.18 Å in the crystal)", "method": "Every coupling is calculated by DFT, and not measured, in the plane-wave PAW program VASP 6.6.1 (a patched build), with the tensors as in Szász, Hornos, Marsman and Gali (Phys. Rev. B 88, 075202). Each is under its method's name: the screened hybrid HSE06; DD-PBE0, an unscreened hybrid with a share of 1/ε∞ = 0.212 of exact exchange (with ε∞ from r²SCAN in our DFT code); the meta-GGA r²SCAN; or the GGA PBEsol. With less exact exchange a trapped carrier tends to spread further. The cell has 144 sites, on r²SCAN's lattice from our DFT code, with the Γ point alone, a cutoff of 400 eV and the PAW files C, Hf_sv, O and Si_GW. The starting structure and the spin came from an earlier search over sites, shapes and spins, in r²SCAN and HSE06 in our DFT code. HSE06 relaxed it at that spin, aiming at forces under 0.05 eV/Å. Each method was then made self-consistent at that one structure and spin, from HSE06's orbitals. The contact term includes VASP's perturbative term for the core's polarisation at C and O, which VASP finds with a GGA's potential in every method. It leaves out the frozen core's polarisation at Hf and Si. No quadrupole coupling is given for Hf, as the field gradient there depends too much on the PAW file or on spin–orbit coupling. The calculation is scalar-relativistic, with no spin–orbit coupling, and so has no g shift and no orbital term. It has no vibrations either. Nuclear spins, moments and abundances are from EasySpin's table, after Stone (IAEA INDC(NDS)-0658 and 0650).", "lab_check": "For nuclei other than transition-metal guests' own, the method passed its check against 73 measured couplings of 45 centres: HSE06's median error in a coupling's size was 7%, with 65 within 30%. DD-PBE0's was 7%, r²SCAN's 10% and PBEsol's 19%. HSE06's median error in 16 measured quadrupole couplings' sizes was 8%, and 58 of 71 centres had the point group of their source's model. Signs weren't checked, and many of the measured values were read from abstracts or from others' tables. Another 8 measured centres have no finished calculation.", "known_error": "In tests in HSE06 on a few centres, the largest coupling of the atom with the most spin changed by up to 7% in a cell twice as large (5 centres, in SiC, AlN, Si₃N₄ and HfO₂), by up to 3% with a higher cutoff and finer grids (9 centres), and by under 1% when relaxed further (10). In the first two of those tests, weaker couplings changed by up to 11% and 6%. All of those were at the Γ point. For five more centres in smaller cells of InGaZnO₄, In₂O₃ and ZnO, three of them at a mean-value point, the higher cutoff and finer grids changed none by over 4%. In narrower gaps the spin reaches further, and the errors are larger: for Se⁺ in Si, in PBEsol, 512 sites on a mesh changed the nearest Si's coupling by about 20%, and a weaker one by over a factor of two. Each PAW file was tested on a few small radicals or free ions, against all-electron X2C in PySCF in the same functional, with the coupling's operator by our own code. Each isotope below has VASP's error in a for the worst test with s-like spin, and for the worst with pure p or d spin, whose a comes from polarisation alone, where there was such a test. Those errors are percentages of the all-electron HSE06 value, and a positive one lies on the side away from zero. With p or d spin, much of r²SCAN's and PBEsol's difference from HSE06 in a is this error in the core's treatment, so b and the atoms' spins compare the functionals more fairly. The field gradients weren't tested in that way. Quadrupole couplings of B, Zn, Ga, Ge and In may be somewhat off. Searching 61 defects again, with three times the random moves, found a lower state at 7 of their 183 stable charges (4%).", "definitions": "Couplings are for H = S·A·I, with the state's whole spin S, and include the sign of the isotope's magnetic moment. The isotropic part a is the contact term. The axial part b is half of the dipolar principal value of largest size, so an axial tensor has a + 2b along its axis and a − b across it. At g = 2, 28.0 MHz splits a line by 1 mT. Vzz is the electric field gradient's principal value of largest size, and η is |Vxx − Vyy|/|Vzz|. In the methods other than HSE06, b and Vzz are from the principal values whose axes lie nearest to HSE06's. An atom's spin is the net spin, in electrons, of all the space that is nearer to it than to any other atom, so a vacancy's is shared among its neighbours. The parts by angular momentum are those within its PAW sphere, which misses much of a diffuse orbital and can take in some of a neighbour's. Places are in Å from the defect's middle. They and the axes are in the Cartesian frame of the primitive cell below. A small v is a vacancy.", "notes": ["In the search this charge was never the lowest, at any Fermi level in the gap, so it would be seen only out of equilibrium, as after light or irradiation.", "A list of an atom's neighbours stops at twelve, so more can lie within its range of lengths.", "In the search for starts this host's cell held electrons even around isovalent Zr, so a weakly held electron may be partly the host's own."], "structure_in_HSE06": {"in_words": "One C lies 0.43 Å from a 4-fold site of O, with 1 Si at 1.86 Å, 3 Hf at 2.32 to 2.42 Å and 8 O at 2.48 to 2.93 Å. One Si lies 0.63 Å from a 7-fold site of Hf, with 3 O at 1.68 to 1.74 Å and 1 C at 1.86 Å. Those two atoms are 1.86 Å apart.", "atoms_as_element_x_y_z_spin": ["C 0.60 0.64 0.33 0.71", "Si -0.60 -0.64 -0.33 0.00", "O 0.25 -1.79 -1.20 0.00", "O -1.11 -1.19 1.18 0.03", "O -2.10 -0.95 -1.16 0.00", "Hf -0.31 2.20 1.78 0.04", "Hf 2.00 2.22 -0.63 0.04", "Hf 2.37 -0.11 1.80 0.01", "O 1.13 1.05 -2.06 0.07", "O -1.97 1.32 0.73 0.01", "O 0.98 0.87 3.05 0.03", "O 1.48 3.20 1.17 0.00", "O 1.55 -1.92 1.26 0.00", "O 3.44 1.28 0.60 0.00", "O -1.78 1.49 -2.01 0.00"]}, "spin_on_all_atoms_by_element": {"HSE06": {"C": 0.71, "Hf": 0.11, "O": 0.18, "Si": 0.0}, "DD-PBE0": {"C": 0.7, "Hf": 0.11, "O": 0.19, "Si": 0.0}, "r²SCAN": {"C": 0.7, "Hf": 0.1, "O": 0.19, "Si": 0.0}, "PBEsol": {"C": 0.65, "Hf": 0.12, "O": 0.23, "Si": 0.0}}, "isotopes": {"¹³C": {"I": "1/2", "γ/2π_MHz/T": 10.708, "natural_abundance_percent": 1.07, "tests_on_radicals": {"with s-like spin": {"all_electron_a_in_HSE06_MHz": 288, "VASP's_error_percent": {"HSE06": 1, "r²SCAN": 9, "PBEsol": 5}}, "with pure p spin": {"all_electron_a_in_HSE06_MHz": 83.2, "VASP's_error_percent": {"HSE06": 5, "r²SCAN": 40, "PBEsol": 19}}, "VASP's_error_in_b_in_HSE06_percent": 3}}, "²⁹Si": {"I": "1/2", "γ/2π_MHz/T": -8.465, "natural_abundance_percent": 4.6832, "tests_on_radicals": {"with s-like spin": {"all_electron_a_in_HSE06_MHz": -416, "VASP's_error_percent": {"HSE06": 1, "r²SCAN": -5, "PBEsol": 2}}, "with pure p spin": {"all_electron_a_in_HSE06_MHz": -145, "VASP's_error_percent": {"HSE06": 3, "r²SCAN": -15, "PBEsol": 8}}, "VASP's_error_in_b_in_HSE06_percent": -1}}, "¹⁷⁷Hf": {"I": "7/2", "γ/2π_MHz/T": 1.728, "Q_barn": 3.37, "natural_abundance_percent": 18.6, "tests_on_radicals": {"with pure d spin": "none", "with s-like spin": {"all_electron_a_in_HSE06_MHz": 511, "VASP's_error_percent": {"HSE06": 10, "r²SCAN": 10, "PBEsol": 12}}, "VASP's_error_in_b_in_HSE06_percent": -7}}, "¹⁷O": {"I": "5/2", "γ/2π_MHz/T": -5.774, "Q_barn": -0.0256, "natural_abundance_percent": 0.038, "tests_on_radicals": {"with s-like spin": {"all_electron_a_in_HSE06_MHz": -275, "VASP's_error_percent": {"HSE06": 3, "r²SCAN": 15, "PBEsol": 6}}, "with pure p spin": {"all_electron_a_in_HSE06_MHz": -58.8, "VASP's_error_percent": {"HSE06": 5, "r²SCAN": 69, "PBEsol": 19}}, "VASP's_error_in_b_in_HSE06_percent": 2}}}, "about_the_shells": "No symmetry was imposed on the runs. The approximate point group has those of the crystal's operations that keep the nearby atoms within 0.07 Å (0.2 Å in a flexible network, if its bonds match), and the main spins and their couplings within 15%, in HSE06 or on a mesh if one was run. Spins and tensors are averaged over it, since the supercell and its k-point often have less symmetry than the defect. Where they split like nuclei by more than that, the group found is too low. A shell is the nuclei of one element that lie about as far from the defect's middle and whose principal values match within about 5% of the largest, by symmetry or by chance. Its values are their mean, and its place, neighbours and axis are those of one of them. Only the defect's own atoms, those with the most spin and the most strongly coupled are given, and none that lies nearly as close to the defect's image in the next cell. The values are for one frozen structure, whose spin can be gathered on fewer atoms than ESR finds. A real centre that hops or tunnels between like distortions shows their average, and one on another of the host's sites may differ.", "approximate_point_group": "C1", "shells": [{"nucleus": "¹³C", "count": 1, "role": "the defect's own and the one with the most spin in HSE06", "place_Å": "0.60 0.64 0.33", "neighbours": "1 Si at 1.86 Å and 3 Hf at 2.32 to 2.42 Å", "spin_on_each_atom": {"HSE06": 0.71, "DD-PBE0": 0.705, "r²SCAN": 0.704, "PBEsol": 0.653}, "spin_in_its_sphere_in_HSE06": {"s": 0.02, "p": 0.351}, "isotropic_a_MHz": {"HSE06": 57.1, "DD-PBE0": 55.0, "r²SCAN": 114, "PBEsol": 52.1}, "core's_part_of_a_in_HSE06_MHz": -71.2, "axial_b_MHz": {"HSE06": 61.3, "DD-PBE0": 61.0, "r²SCAN": 62.7, "PBEsol": 55.8}, "principal_values_in_HSE06_MHz": [180, -5.23, -3.16], "axis_of_b_in_HSE06": "-0.41 -0.23 0.88"}, {"nucleus": "²⁹Si", "count": 1, "role": "the defect's own", "place_Å": "-0.60 -0.64 -0.33", "from_the_nearest_atom_with_the_most_spin_Å": 1.86, "neighbours": "3 O at 1.68 to 1.74 Å and 1 C at 1.86 Å", "spin_on_each_atom": {"HSE06": 0.002, "DD-PBE0": 0.002, "r²SCAN": 0.0, "PBEsol": 0.002}, "spin_in_its_sphere_in_HSE06": {"s": -0.005, "p": -0.004, "d": 0.004}, "isotropic_a_MHz": {"HSE06": 44.3, "DD-PBE0": 43.2, "r²SCAN": 42.9, "PBEsol": 40.7}, "axial_b_MHz": {"HSE06": -1.08, "DD-PBE0": -1.07, "r²SCAN": -1.14, "PBEsol": -1.0}, "principal_values_in_HSE06_MHz": [46.3, 44.4, 42.1]}, {"nucleus": "¹⁷⁷Hf", "count": 1, "place_Å": "2.00 2.22 -0.63", "from_the_nearest_atom_with_the_most_spin_Å": 2.33, "neighbours": "6 O at 2.04 to 2.35 Å and 1 C at 2.33 Å", "spin_on_each_atom": {"HSE06": 0.042, "DD-PBE0": 0.042, "r²SCAN": 0.041, "PBEsol": 0.039}, "spin_in_its_sphere_in_HSE06": {"s": 0.002, "p": 0.006, "d": 0.027}, "isotropic_a_MHz": {"HSE06": 76.1, "DD-PBE0": 74.7, "r²SCAN": 71.8, "PBEsol": 62.8}, "axial_b_MHz": {"HSE06": 10.2, "DD-PBE0": 10.2, "r²SCAN": 10.0, "PBEsol": 9.86}, "principal_values_in_HSE06_MHz": [96.5, 66.3, 65.4], "axis_of_b_in_HSE06": "0.57 0.71 -0.42"}, {"nucleus": "¹⁷O", "count": 1, "place_Å": "1.13 1.05 -2.06", "from_the_nearest_atom_with_the_most_spin_Å": 2.48, "neighbours": "3 Hf at 2.03 to 2.10 Å", "spin_on_each_atom": {"HSE06": 0.068, "DD-PBE0": 0.068, "r²SCAN": 0.068, "PBEsol": 0.077}, "spin_in_its_sphere_in_HSE06": {"s": 0.005, "p": 0.049}, "isotropic_a_MHz": {"HSE06": -42.5, "DD-PBE0": -41.7, "r²SCAN": -45.3, "PBEsol": -36.6}, "core's_part_of_a_in_HSE06_MHz": 7.81, "axial_b_MHz": {"HSE06": -10.1, "DD-PBE0": -10.3, "r²SCAN": -10.3, "PBEsol": -11.2}, "principal_values_in_HSE06_MHz": [-62.8, -32.5, -32.2], "axis_of_b_in_HSE06": "-0.34 -0.32 0.88", "quadrupole_coupling_eQVzz/h_MHz": {"HSE06": -0.76, "DD-PBE0": -0.79, "r²SCAN": -0.86, "PBEsol": -1.0}, "η_in_HSE06": 0.65}, {"nucleus": "¹⁷⁷Hf", "count": 1, "place_Å": "-0.31 2.20 1.78", "from_the_nearest_atom_with_the_most_spin_Å": 2.32, "neighbours": "6 O at 2.04 to 2.25 Å and 1 C at 2.32 Å", "spin_on_each_atom": {"HSE06": 0.045, "DD-PBE0": 0.045, "r²SCAN": 0.044, "PBEsol": 0.049}, "spin_in_its_sphere_in_HSE06": {"s": 0.001, "p": 0.003, "d": 0.034}, "isotropic_a_MHz": {"HSE06": 38.2, "DD-PBE0": 37.9, "r²SCAN": 34.5, "PBEsol": 33.6}, "axial_b_MHz": {"HSE06": 5.64, "DD-PBE0": 5.66, "r²SCAN": 5.5, "PBEsol": 5.5}, "principal_values_in_HSE06_MHz": [49.5, 33.9, 31.2], "axis_of_b_in_HSE06": "-0.30 0.91 0.27"}, {"nucleus": "¹⁷O", "count": 1, "place_Å": "0.98 0.87 3.05", "from_the_nearest_atom_with_the_most_spin_Å": 2.75, "neighbours": "4 Hf at 2.11 to 2.29 Å", "spin_on_each_atom": {"HSE06": 0.034, "DD-PBE0": 0.034, "r²SCAN": 0.034, "PBEsol": 0.037}, "spin_in_its_sphere_in_HSE06": {"s": 0.002, "p": 0.02}, "isotropic_a_MHz": {"HSE06": -13.2, "DD-PBE0": -12.8, "r²SCAN": -15.0, "PBEsol": -10.4}, "core's_part_of_a_in_HSE06_MHz": 3.35, "axial_b_MHz": {"HSE06": -4.6, "DD-PBE0": -4.64, "r²SCAN": -4.88, "PBEsol": -4.86}, "principal_values_in_HSE06_MHz": [-22.4, -8.61, -8.56], "axis_of_b_in_HSE06": "0.33 0.31 0.89", "quadrupole_coupling_eQVzz/h_MHz": {"HSE06": -1.01, "DD-PBE0": -1.01, "r²SCAN": -1.03, "PBEsol": -0.96}, "η_in_HSE06": 0.92}, {"nucleus": "¹⁷O", "count": 1, "place_Å": "-1.11 -1.19 1.18", "from_the_nearest_atom_with_the_most_spin_Å": 2.64, "neighbours": "1 Si at 1.69 Å and 2 Hf at 2.07 to 2.24 Å", "spin_on_each_atom": {"HSE06": 0.03, "DD-PBE0": 0.031, "r²SCAN": 0.032, "PBEsol": 0.037}, "spin_in_its_sphere_in_HSE06": {"s": 0.002, "p": 0.022}, "isotropic_a_MHz": {"HSE06": -12.6, "DD-PBE0": -12.3, "r²SCAN": -13.8, "PBEsol": -10.5}, "core's_part_of_a_in_HSE06_MHz": 3.65, "axial_b_MHz": {"HSE06": -4.85, "DD-PBE0": -4.94, "r²SCAN": -5.39, "PBEsol": -5.66}, "principal_values_in_HSE06_MHz": [-22.3, -7.8, -7.63], "axis_of_b_in_HSE06": "0.67 0.74 0.08", "quadrupole_coupling_eQVzz/h_MHz": {"HSE06": 3.46, "DD-PBE0": 3.41, "r²SCAN": 3.26, "PBEsol": 3.02}, "η_in_HSE06": 0.73}, {"nucleus": "¹⁷⁷Hf", "count": 1, "place_Å": "2.37 -0.11 1.80", "from_the_nearest_atom_with_the_most_spin_Å": 2.42, "neighbours": "6 O at 2.05 to 2.29 Å and 1 C at 2.42 Å", "spin_on_each_atom": {"HSE06": 0.007, "DD-PBE0": 0.008, "r²SCAN": 0.005, "PBEsol": 0.011}, "spin_in_its_sphere_in_HSE06": {"d": 0.005}, "isotropic_a_MHz": {"HSE06": -13.1, "DD-PBE0": -12.9, "r²SCAN": -17.3, "PBEsol": -12.2}, "axial_b_MHz": {"HSE06": 0.94, "DD-PBE0": 0.94, "r²SCAN": 0.83, "PBEsol": 0.86}, "principal_values_in_HSE06_MHz": [-14.9, -13.3, -11.3]}], "agreement_between_methods": {"about": "Each is against HSE06. The overlap is 1 − Σ|s − s′|/Σ(|s| + |s′|) over all atoms, and is 1 where their spins are the same. The counts and the mean are over the shells above that have a principal value of 5 MHz or more in HSE06, and the mean is of the changes' sizes, in the principal value whose axis lies nearest to that of HSE06's largest. DD-PBE0 has nearly HSE06's share of exact exchange in this host, so their agreement is little test.", "DD-PBE0": {"overlap_of_the_atoms'_spins": 0.99, "shells_with_the_same_sign_of_a": "8 of 8", "same_strongest_shell": true, "mean_change_in_the_largest_principal_value_percent": 1}, "r²SCAN": {"overlap_of_the_atoms'_spins": 0.99, "shells_with_the_same_sign_of_a": "8 of 8", "same_strongest_shell": true, "mean_change_in_the_largest_principal_value_percent": 13}, "PBEsol": {"overlap_of_the_atoms'_spins": 0.94, "shells_with_the_same_sign_of_a": "8 of 8", "same_strongest_shell": true, "mean_change_in_the_largest_principal_value_percent": 8}}, "host_crystal": {"space_group": "Pca2_1", "primitive_cell_Å": ["0.0000 5.0301 0.0000", "0.0000 0.0000 5.0588", "5.2461 0.0000 0.0000"], "supercell_matrix": [[-2, 1, -1], [1, -2, -1], [-1, -2, 1]], "nearest_image_Å": 12.4}, "run_times": ["a rough start in PBEsol or PBEsol+U, an HSE06 relaxation, and the couplings in HSE06 and then in the three other methods, in VASP (144 atoms): 6,423 s on 16 vCPUs (AMD EPYC)."]}